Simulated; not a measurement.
{"formula": "C13H15NO6", "space_group": "P-1", "property": "electric field gradients and quadrupole couplings", "method": {"name": "r²SCAN+rVV10", "program": "dft", "known_error": "In our tests on 74 crystals, 83 quadrupole couplings of various elements lay typically 10% from the measured ones, and within 25% four times in five, though small ones can be far off."}, "notes": ["The gradients are for atoms at rest. Vzz is the tensor's principal value of largest size. A coupling is the size of eQVzz/h, for the isotope's tabulated quadrupole moment Q (Stone, IAEA, INDC(NDS)-0833, 2021). A site's number counts its element's sites in the structure's order.", "Our tests had no ²H, and no ¹⁴N in a molecule. Where water or a CH₃, NH₃ or NH₄ group turns, a measured coupling is an average, and can be far smaller.", "The remaining notes are on the crystal's structure and ground state.", "In a crystal of molecules, the gap in r²SCAN+rVV10 was typically 35 to 45% narrower than by G₀W₀ in our tests."], "caution": "Some of these results are doubtful; see the notes after them.", "values": {"sites": {"C1": {"Vzz_1e21_V_per_m2": 3.19, "asymmetry": 0.55}, "C2": {"Vzz_1e21_V_per_m2": 3.52, "asymmetry": 0.85}, "C3": {"Vzz_1e21_V_per_m2": 3.67, "asymmetry": 0.52}, "C4": {"Vzz_1e21_V_per_m2": 2.83, "asymmetry": 0.13}, "C5": {"Vzz_1e21_V_per_m2": 1.02, "asymmetry": 0.83}, "C6": {"Vzz_1e21_V_per_m2": 3.35, "asymmetry": 0.41}, "C7": {"Vzz_1e21_V_per_m2": 3.63, "asymmetry": 0.83}, "C8": {"Vzz_1e21_V_per_m2": 3.02, "asymmetry": 0.18}, "C9": {"Vzz_1e21_V_per_m2": 3.09, "asymmetry": 0.08}, "C10": {"Vzz_1e21_V_per_m2": 2.58, "asymmetry": 0.52}, "C11": {"Vzz_1e21_V_per_m2": 2.58, "asymmetry": 0.32}, "C12": {"Vzz_1e21_V_per_m2": 3.9, "asymmetry": 0.33}, "C13": {"Vzz_1e21_V_per_m2": 2.97, "asymmetry": 0.09}, "H1": {"Vzz_1e21_V_per_m2": 2.19, "asymmetry": 0.03, "isotope": "2H", "quadrupole_coupling_size_MHz": 0.151, "highest_NQR_line_MHz": 0.114}, "H2": {"Vzz_1e21_V_per_m2": 2.82, "asymmetry": 0.08, "isotope": "2H", "quadrupole_coupling_size_MHz": 0.195, "highest_NQR_line_MHz": 0.15}, "H3": {"Vzz_1e21_V_per_m2": 2.68, "asymmetry": 0.02, "isotope": "2H", "quadrupole_coupling_size_MHz": 0.185, "highest_NQR_line_MHz": 0.14}, "H4": {"Vzz_1e21_V_per_m2": 2.74, "asymmetry": 0.05, "isotope": "2H", "quadrupole_coupling_size_MHz": 0.189, "highest_NQR_line_MHz": 0.144}, "H5": {"Vzz_1e21_V_per_m2": 2.83, "asymmetry": 0.07, "isotope": "2H", "quadrupole_coupling_size_MHz": 0.196, "highest_NQR_line_MHz": 0.15}, "H6": {"Vzz_1e21_V_per_m2": 2.5, "asymmetry": 0.06, "isotope": "2H", "quadrupole_coupling_size_MHz": 0.172, "highest_NQR_line_MHz": 0.132}, "H7": {"Vzz_1e21_V_per_m2": 2.89, "asymmetry": 0.02, "isotope": "2H", "quadrupole_coupling_size_MHz": 0.2, "highest_NQR_line_MHz": 0.151}, "H8": {"Vzz_1e21_V_per_m2": 2.89, "asymmetry": 0.06, "isotope": "2H", "quadrupole_coupling_size_MHz": 0.2, "highest_NQR_line_MHz": 0.153}, "H9": {"Vzz_1e21_V_per_m2": 2.49, "asymmetry": 0.14, "isotope": "2H", "quadrupole_coupling_size_MHz": 0.172, "highest_NQR_line_MHz": 0.135}, "H10": {"Vzz_1e21_V_per_m2": 2.54, "asymmetry": 0.05, "isotope": "2H", "quadrupole_coupling_size_MHz": 0.175, "highest_NQR_line_MHz": 0.134}, "H11": {"Vzz_1e21_V_per_m2": 2.76, "asymmetry": 0.04, "isotope": "2H", "quadrupole_coupling_size_MHz": 0.191, "highest_NQR_line_MHz": 0.145}, "H12": {"Vzz_1e21_V_per_m2": 2.85, "asymmetry": 0.07, "isotope": "2H", "quadrupole_coupling_size_MHz": 0.197, "highest_NQR_line_MHz": 0.151}, "H13": {"Vzz_1e21_V_per_m2": 2.66, "asymmetry": 0.04, "isotope": "2H", "quadrupole_coupling_size_MHz": 0.184, "highest_NQR_line_MHz": 0.14}, "H14": {"Vzz_1e21_V_per_m2": 2.89, "asymmetry": 0.06, "isotope": "2H", "quadrupole_coupling_size_MHz": 0.2, "highest_NQR_line_MHz": 0.152}, "H15": {"Vzz_1e21_V_per_m2": 2.48, "asymmetry": 0.13, "isotope": "2H", "quadrupole_coupling_size_MHz": 0.171, "highest_NQR_line_MHz": 0.134}, "O1": {"Vzz_1e21_V_per_m2": -14.5, "asymmetry": 0.12, "isotope": "17O", "quadrupole_coupling_size_MHz": 8.98, "highest_NQR_line_MHz": 2.69}, "O2": {"Vzz_1e21_V_per_m2": 12.5, "asymmetry": 0.26, "isotope": "17O", "quadrupole_coupling_size_MHz": 7.72, "highest_NQR_line_MHz": 2.29}, "O3": {"Vzz_1e21_V_per_m2": -11.3, "asymmetry": 0.77, "isotope": "17O", "quadrupole_coupling_size_MHz": 7.03, "highest_NQR_line_MHz": 1.93}, "O4": {"Vzz_1e21_V_per_m2": 12.2, "asymmetry": 0.17, "isotope": "17O", "quadrupole_coupling_size_MHz": 7.56, "highest_NQR_line_MHz": 2.25}, "O5": {"Vzz_1e21_V_per_m2": -12.8, "asymmetry": 0.51, "isotope": "17O", "quadrupole_coupling_size_MHz": 7.95, "highest_NQR_line_MHz": 2.28}, "O6": {"Vzz_1e21_V_per_m2": -14.2, "asymmetry": 0.15, "isotope": "17O", "quadrupole_coupling_size_MHz": 8.78, "highest_NQR_line_MHz": 2.62}, "N": {"Vzz_1e21_V_per_m2": 2.66, "asymmetry": 0.38, "Vzz_axis": "towards a neighbouring C", "isotope": "14N", "quadrupole_coupling_size_MHz": 1.32, "highest_NQR_line_MHz": 1.11}}}, "structure": {"cell": {"a": 5.433, "b": 11.339, "c": 11.871, "alpha": 63.13, "beta": 77.48, "gamma": 85.05}, "sites": [["C", "2i", 0.0262, 0.3442, 0.4764], ["C", "2i", 0.1274, 0.3436, 0.3507], ["C", "2i", 0.2223, 0.6522, 0.4833], ["C", "2i", 0.2174, 0.0665, 0.2741], ["C", "2i", 0.2486, 0.1858, 0.0342], ["C", "2i", 0.2822, 0.3283, 0.0119], ["C", "2i", 0.3312, 0.6511, 0.3589], ["C", "2i", 0.3192, 0.9855, 0.3812], ["C", "2i", 0.3224, 0.056, 0.7553], ["C", "2i", 0.3468, 0.0887, 0.1509], ["C", "2i", 0.4235, 0.9736, 0.8627], ["C", "2i", 0.4448, 0.6448, 0.9921], ["C", "2i", 0.4502, 0.0752, 0.6333], ["H", "2i", 0.0176, 0.4074, 0.8939], ["H", "2i", 0.0384, 0.1147, 0.285], ["H", "2i", 0.0472, 0.169, 0.0456], ["H", "2i", 0.1583, 0.341, 0.5345], ["H", "2i", 0.1446, 0.1051, 0.7663], ["H", "2i", 0.1596, 0.3451, 0.089], ["H", "2i", 0.2346, 0.5172, 0.8701], ["H", "2i", 0.2196, 0.9688, 0.477], ["H", "2i", 0.2489, 0.6704, 0.2031], ["H", "2i", 0.3127, 0.4075, 0.8105], ["H", "2i", 0.3524, 0.6453, 0.5434], ["H", "2i", 0.3231, 0.9563, 0.9587], ["H", "2i", 0.349, 0.1761, 0.9483], ["H", "2i", 0.373, 0.138, 0.5489], ["H", "2i", 0.4404, 0.3327, 0.2428], ["O", "2i", -0.0035, 0.3508, 0.2763], ["O", "2i", 0.1738, 0.6885, 0.2788], ["O", "2i", 0.2874, 0.6257, 0.0943], ["O", "2i", 0.3759, 0.332, 0.3292], ["O", "2i", 0.3885, 0.6447, 0.8955], ["O", "2i", 0.4515, 0.3832, 0.666], ["N", "2i", 0.2091, 0.421, 0.8882]], "relaxed_in": "r²SCAN+rVV10", "starting_structure": "a measured one from the Crystallography Open Database"}, "ground_state": {"method": "r²SCAN+rVV10", "program": "dft", "energy_above_hull_meV_per_atom": 164, "magnetic_order": "none"}, "notes_on_the_results": {"notes": ["By Löwdin's projections, N's p orbital along the axis of Vzz holds 1.26 electrons, and the two across it 1.42 each on average. These counts move charge from anions to cations, so they compare only between sites with like neighbours, and to about 0.03 electron. In our tests an imbalance of under 0.2 electron followed the gradient poorly.", "Where the asymmetry is near 1, Vzz's sign and axis say little.", "The remaining notes are on the crystal's structure and ground state.", "Its volume ends 6% smaller than in the measured structure from which it began. The calculation leaves out thermal and zero-point expansion."]}, "run_times": {"this_property": ["r²SCAN+rVV10 single point with electric field gradients (70 atoms, 72 k-points): 44 s on 16 vCPUs (Intel Xeon).", "r²SCAN+rVV10 single point (70 atoms, 72 k-points): 35 s on 16 vCPUs (AMD EPYC).", "Together these used 21 vCPU-minutes."]}}